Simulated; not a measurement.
{"fragment": "Al(Me-amd)(C2H5)2", "formula": "AlC8H19N2", "abbreviations": {"Me-amd": "N,N'-dimethylacetamidinate, C4H9N2"}, "face": "NiAl(100)", "about": "Part of a network of reactions for the thermal atomic layer deposition of NiAl on itself. The slab was cut from the crystal at rev-vdW-DF2's lattice (a = 2.881 Å), and is 8.6 Å thick, with its lowest 57% of atoms held and Al outermost. In rev-vdW-DF2 its surface energy is 26% above that of the lowest face that was tried, (110), at chemical potentials midway between those of the film's equilibria with its two neighbouring solids. In rev-vdW-DF2's tests of this slab with Cl, CO and an adatom, a finer k-mesh than the energies' moved an energy of adsorption by up to 0.02 eV (1.4%), a wider cell (where the site was the same) by 0.007 eV (0.4%), and more held layers by 0.03 eV (1.9%), where the percentages are of those energies' mean size.", "method": "Plane-wave PAW DFT. rev-vdW-DF2 made the structures and vibrations, from starts that learned potentials proposed, and r²SCAN+rVV10, optB88-vdW and RPBE are single points on those structures. optB88-vdW is close kin to rev-vdW-DF2, so their agreement shows little, and RPBE has no dispersion, so it binds large fragments too weakly. A star marks what is adsorbed. Each fragment is alone in its cell on a clean face, where a film that grows is crowded and rough. Energies are electronic, with no zero-point energy unless they say so. The slab is Al72Ni54, with its lowest 72 atoms held, in a cell of 1.49 nm² by 27.5 Å, with a dipole correction. Its k-mesh is 2×2 shifted for structures and 3×3 shifted for energies, which are extrapolated from a Gaussian smearing of 0.2 eV. Each energy had a search for lower electronic states. rev-vdW-DF2's also tested for a magnet, and the other methods have spin only where it found one. Free molecules and solids were relaxed in rev-vdW-DF2 too, in cells and meshes of their own, and each method has one cutoff for them and the slab. Atoms count as bonded within 1.22 times the sum of their covalent radii plus 0.1 Å, and hollows of different stacking aren't told apart. Wavenumbers are with the slab held still, so by the reduced mass the stretch of a bond to one of its atoms is too low, by up to about half where that atom is much the lighter.", "search": "The learned potential PET-MAD relaxed 112 starts, which were made by docking it at random sites. It then tried 96 changes to the lowest. Another learned potential relaxed 144 more starts. DFT relaxed 4 of the proposed structures.", "known_errors": ["Against 9 binding energies of H, O and small molecules on Ru, Rh and Ir, derived from measurements, the mean absolute error was 0.33 eV (29% of the mean size) in rev-vdW-DF2, 0.49 (43%) in r²SCAN+rVV10, 0.33 (29%) in optB88-vdW and 0.29 (25%) in RPBE. In rev-vdW-DF2, all of them were too strong. RPBE's error is mostly that of NH₃ and two alkanes, which it binds too weakly or not at all. In rev-vdW-DF2, 7 differences between them of over 0.2 eV (0.61 on average) were 25% off, and 100% had the right sign. So rev-vdW-DF2 missed our pass mark (0.2 eV and 25%, with differences under 50% off and 85% right in sign). Trends between faces are barely tested. No measured case had a halogen, a precursor or a large ligand, or was on Mo or a compound.", "In all 26 whole reactions that were checked against tabulated enthalpies (of metal halides, carbonyls and RuO₄), all four methods put the way from the gaseous precursor to the film too far uphill, by a mean 1.6 to 1.9 eV a molecule (47% to 57% of the mean size). Their spread doesn't show this error, and how it's shared among the steps is unknown.", "A random 75 early fragments were searched again, about three times as hard and from another seed. In rev-vdW-DF2 that found a state over 0.1 eV lower (3% of a mean formation energy) in 6 of them, by at most 0.8 eV. The larger ones among them had had about 50 to 65 starts on PET-MAD, where later ones have 112."], "first_starts_that_became_something_else_on_PET-MAD": {"Al(Me-amd)(C2H5)* + C2H5*": 13}, "adsorption_energy_eV": {"reaction": "Al(Me-amd)(C2H5)2(g) → Al(Me-amd)(C2H5)2*", "rev-vdW-DF2": -3.22, "r²SCAN+rVV10": -3.54, "optB88-vdW": -3.31, "RPBE": -1.0, "range": "2.54 eV, 92% of their mean size (0.32 eV without RPBE)", "signs": "agree"}, "formation_energy_eV": {"reaction": "Al(solid) + 8 CH4(g) + 2 NH3(g) → Al(Me-amd)(C2H5)2* + 9.5 H2(g)", "rev-vdW-DF2": 2.91, "r²SCAN+rVV10": 3.47, "optB88-vdW": 2.5, "RPBE": 6.56, "range": "4.06 eV, 105% of their mean size (0.97 eV without RPBE)", "signs": "agree"}, "desorption": {"about": "Whole, by detailed balance with an ideal gas, assuming that every collision sticks with no barrier, on 15 sites a nm². It may react sooner. The adsorbate's atoms vibrate harmonically on a rigid slab, with imaginary modes and those under 50 cm⁻¹ raised to that, which understates the entropy of what is loosely bound.", "°C": [200, 300, 400], "rev-vdW-DF2_zero_point_change_on_adsorbing_eV": 0.02, "free_energy_of_adsorption_at_10_Pa_eV": {"rev-vdW-DF2": [-1.43, -1.05, -0.67], "r²SCAN+rVV10": [-1.74, -1.36, -0.99], "optB88-vdW": [-1.52, -1.14, -0.76]}, "log10_rate_constant_per_s": {"rev-vdW-DF2": [-11.4, -5.5, -1.3], "r²SCAN+rVV10": [-14.7, -8.2, -3.7], "optB88-vdW": [-12.4, -6.2, -2.0], "range": [3.3, 2.7, 2.4]}, "unbound_at_this_structure_or_too_weakly_bound_for_a_rate_in": ["RPBE"]}, "in_rev-vdW-DF2": {"bonded": "Al to 3 Al; C to 1 Al (×2); N to 2 Al; N to 1 Al", "bonds_to_the_slab_Å": {"Al1–Al(s)": [2.54, 2.99, 3.13], "C9–Al(s)": [2.08], "N20–Al(s)": [2.0, 2.07], "C21–Al(s)": [2.13], "N26–Al(s)": [2.0]}, "own_bonds_Å": {"Al1–C2": 1.99, "C2–C5": 1.53, "C9–C12": 1.53, "C16–N20": 1.49, "N20–C21": 1.54, "C21–C22": 1.53, "Al1–N26": 2.01, "C21–N26": 1.52, "N26–C27": 1.49}, "bader_charge_e": -2.83, "bader_charges_e": {"Al1": 1.16, "C2": -0.65, "C5": 0.04, "C9": -0.7, "C12": 0.01, "C16": 0.28, "N20": -1.45, "C21": -0.04, "C22": 0.01, "N26": -1.49, "C27": 0.27}, "work_function_eV": {"clean": 4.24, "with_it": 3.64}, "largest_move_of_a_slab_atom_Å": 0.23, "wavenumbers_cm-1": "61 74 79 98 114 128 144 155 169 177 208 213 217 231 233 242 256 263 275 295 303 317 330 362 377 403 432 519 540 553 570 600 675 719 741 854 903 931 935 960 976 982 988 1032 1043 1060 1097 1099 1123 1152 1153 1166 1177 1215 1351 1355 1363 1386 1393 1395 1404 1422 1423 1426 1429 1437 1440 1444 1446 1459 1460 2806 2854 2896 2905 2908 2914 2918 2920 2942 2950 2965 2967 2970 2973 2974 2987 2990 2999 3022", "poses_and_their_eV_above_it_on_the_structures_mesh": [["Al to 3 Al; C to 1 Al (×2); N to 2 Al; N to 1 Al", 0.0], ["Al to 4 Al; C to 1 Al (×2); N to 1 Al; N to 2 Al", 0.41], ["Al to 4 Al; C to 1 Al (×2); N to 2 Al; N to 1 Al", 0.43], ["Al to 1 Al; C to 1 Al (×2); N to 1 Al (×2)", 0.61]], "structure_Å": "Al1 0.00 0.00 2.23; C2 -0.56 0.00 4.14; H3 -1.05 -0.98 4.30; H4 -1.37 0.74 4.21; C5 0.47 0.25 5.25; H6 0.00 0.25 6.25; H7 1.26 -0.51 5.27; H8 0.97 1.23 5.13; C9 0.94 2.40 2.24; H10 1.23 1.55 2.91; H11 1.90 2.97 2.27; C12 -0.17 3.20 2.93; H13 0.00 3.30 4.02; H14 -1.16 2.74 2.78; H15 -0.21 4.22 2.51; C16 4.30 -2.97 2.63; H17 5.03 -2.32 3.12; H18 4.83 -3.87 2.28; H19 3.55 -3.28 3.37; N20 3.68 -2.32 1.44; C21 2.84 -1.06 1.73; C22 3.38 -0.36 2.97; H23 3.26 -0.93 3.90; H24 4.45 -0.14 2.84; H25 2.89 0.61 3.11; N26 1.37 -1.42 1.85; C27 1.08 -2.53 2.80; H28 -0.01 -2.71 2.83; H29 1.54 -3.47 2.47; H30 1.42 -2.30 3.82; Al(s) -1.24 0.24 0.03; Al(s) 0.85 -1.73 -0.05; Al(s) 0.83 2.22 0.17; Al(s) 4.92 -1.79 -0.05; Al(s) 2.98 -3.62 -0.01; Al(s) 2.92 0.17 -0.01"}, "notes_on_the_results": {"doubts": ["It is 0.41 eV higher in rev-vdW-DF2 in the lowest pose found with no bond past the usual limit."]}, "run_times": ["a search for a fragment's poses with the learned potential PET-MAD (156 atoms): 1,590 s on 16 vCPUs (AMD EPYC).", "relaxations with a learned potential, and not DFT (156 atoms): 51 s on one shared H100.", "rev-vdW-DF2 relaxation of a slab, 5 runs (126 to 156 atoms): 69 to 318 s each on 16 vCPUs (AMD EPYC, Intel Xeon).", "rev-vdW-DF2 single point on a slab, with a search for lower electronic states, 3 runs (126 to 156 atoms): 41 to 1,323 s each on 16 vCPUs (AMD EPYC, Intel Xeon).", "r²SCAN+rVV10 single point on a slab, with a search for lower electronic states, 2 runs (126 to 156 atoms): 311 to 332 s each on 16 vCPUs (AMD EPYC, Intel Xeon).", "optB88-vdW single point on a slab, with a search for lower electronic states, 2 runs (126 to 156 atoms): 81 to 259 s each on 16 vCPUs (AMD EPYC, Intel Xeon).", "RPBE single point on a slab, with a search for lower electronic states, 2 runs (126 to 156 atoms): 65 to 196 s each on 16 vCPUs (AMD EPYC, Intel Xeon).", "rev-vdW-DF2 force constants of an adsorbate by finite differences in the DFT code, 5 runs (156 atoms): 930 to 1,256 s each on 16 vCPUs (AMD EPYC)."]}